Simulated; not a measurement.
{"formula": "GaAsO4", "space_group": "C222_1", "property": "lattice thermal conductivity", "of": {"temperature_K": 600}, "method": {"name": "the phonons' Boltzmann equation with three-phonon, four-phonon and isotope scattering, and wave-like tunnelling between branches, on forces from r²SCAN", "program": "The DFT code, and phono3py 4.13, with our own scripts for the force constants, the four-phonon rates and the isotopes' scattering", "known_error": "In our test of r²SCAN near 300 K on 44 crystals that are bonded in three dimensions, it lay typically 13% above single crystals' measured values and 50% above polycrystals', and one in ten was off by a factor of 2. Our first tests had four-phonon rates from the quartic constants alone. With this record's method, on r²SCAN's or r²SCAN+rVV10's forces from the DFT code, 68 crystals' conductivities near 300 K lay a median of 12% above their measured values, and missed them by a factor of 1.3 on average. Most of those have no molecular ion."}, "notes": ["The crystal is taken as perfectly ordered, and any mixing of its elements on one kind of site, as in a solid solution, would usually lower the conductivity, and greatly if their masses differ widely.", "The conductivity is a mean over directions, for the perfect lattice as it is at 0 K, whether or not that survives to this temperature.", "The force constants were fitted to the forces in 118 randomly displaced supercells, with Born charges found by perturbation theory with r²SCAN.", "The strongest bonds set the cubic forces' share, which says little of a loosely held atom.", "The carriers' medians are weighted by the heat that each mode carries, and that of the free path needn't be the product of the other two. These medians follow whichever modes still carry the heat, so more scattering can raise them.", "Branches are counted from the lowest at each wavevector.", "The phonons' mesh has 686 wavevectors, and a listed mode's share of the heat is that of all its equivalent wavevectors together. The modes nearest Γ also stand for the longer waves that the mesh misses, so their shares, and those of the lowest frequencies, depend on the mesh.", "Tunnelling between branches is in the conductivity, and is left out of the shares of the heat and of the medians.", "The grains' walls are taken to scatter every phonon. The values by axis within one grain have the bulk crystal's tunnelling.", "An element's sites are numbered in the order in which the structure lists them.", "Wavevectors q are in the reciprocal axes of the conventional cell.", "The remaining notes are on the crystal's structure and ground state.", "A real form can lie above another if it is made at high pressure or temperature. DFT can also misrank two forms, as r²SCAN puts rutile above anatase, and hcp Co above bcc.", "The gap in r²SCAN is typically 20 to 30% too narrow, by our tests."], "caution": "The crystal's structure or ground state is in some doubt; see the notes after the results.", "structure": {"cell": {"a": 7.045, "b": 7.067, "c": 7.144}, "sites": [["Ga", "4a", 0.1755, 0, 0], ["As", "4b", 0, 0.3291, 0.25], ["O", "8c", 0.0215, 0.2025, 0.0515], ["O", "8c", 0.1922, 0.4671, 0.282]], "relaxed_in": "r²SCAN", "starting_structure": "a calculated one from the Materials Project"}, "values": {"conductivity_W_per_m_K": 3.3, "conductivity_by_axis_W_per_m_K": {"a": 2.6, "b": 2.7, "c": 4.5}, "isotopically_pure_conductivity_W_per_m_K": 3.3, "conductivity_in_100_nm_grains_W_per_m_K": 2.6, "conductivity_by_axis_within_one_100_nm_grain_W_per_m_K": {"a": 2.2, "b": 2.2, "c": 3.6}, "frequency_below_which_heat_is_carried_in_100_nm_grains_cm-1": {"50%": 60, "90%": 139}, "percent_of_heat_by_the_lowest_three_branches_in_100_nm_grains": 63, "lattice_thermal_diffusivity_mm2_per_s": 1.3, "isochoric_heat_capacity_MJ_per_m3_K": 2.5, "heat_carriers": {"median_free_path_nm": null, "median_speed_km_per_s": 2.4, "median_lifetime_ps": null, "percent_of_heat_capacity_that_carries_half_the_heat": null}, "frequency_below_which_heat_is_carried_cm-1": {"50%": 50, "90%": 126}, "percent_of_heat_by_frequency_cm-1": {"0 to 20": 7, "20 to 40": 28, "40 to 60": 23, "60 to 80": 16, "80 to 100": 8, "100 to 120": 7, "120 to 140": 3, "140 to 160": 2, "160 to 180": 2, "over 180": 4}, "percent_of_heat_by_branch": {"1": 22, "2": 25, "3": 24, "4": 10, "5": 6, "6": 4, "7 to 36": 10}, "modes_that_carry_the_most_heat": [{"branch": 3, "at": "q = (1/7, 1/7, 1/7)", "equivalent_wavevectors": 8, "frequency_cm-1": 47, "speed_km_per_s": 4.0, "lifetime_ps": null, "percent_of_heat": null}, {"branch": 3, "at": "q = (0, 0, 1/7)", "equivalent_wavevectors": 2, "frequency_cm-1": 22, "speed_km_per_s": 3.2, "lifetime_ps": null, "percent_of_heat": null}, {"branch": 1, "at": "q = (0, 0, 1/7)", "equivalent_wavevectors": 2, "frequency_cm-1": 20, "speed_km_per_s": 2.9, "lifetime_ps": null, "percent_of_heat": null}, {"branch": 2, "at": "q = (1/7, 1/7, 0)", "equivalent_wavevectors": 4, "frequency_cm-1": 29, "speed_km_per_s": 3.0, "lifetime_ps": null, "percent_of_heat": null}, {"branch": 2, "at": "q = (0, 0, 1/7)", "equivalent_wavevectors": 2, "frequency_cm-1": 21, "speed_km_per_s": 3.1, "lifetime_ps": null, "percent_of_heat": null}, {"branch": 2, "at": "q = (1/7, 0, 1/7)", "equivalent_wavevectors": 4, "frequency_cm-1": 26, "speed_km_per_s": 2.9, "lifetime_ps": null, "percent_of_heat": null}, {"branch": 2, "at": "q = (0, 1/7, 0)", "equivalent_wavevectors": 2, "frequency_cm-1": 19, "speed_km_per_s": 2.6, "lifetime_ps": null, "percent_of_heat": null}, {"branch": 2, "at": "q = (0, 1/7, 1/7)", "equivalent_wavevectors": 4, "frequency_cm-1": 27, "speed_km_per_s": 2.9, "lifetime_ps": null, "percent_of_heat": null}], "heat_capacity_weighted_anharmonic_linewidth_percent_of_frequency": 3.6, "cubic_forces_at_classical_thermal_displacements_percent_of_harmonic": 21, "four_phonon_percent_of_heat_carrying_phonons_scattering": 12, "tunnelling_percent_of_conductivity": 12}, "ground_state": {"method": "r²SCAN", "program": "dft", "energy_above_hull_meV_per_atom": 13, "magnetic_order": "none"}, "notes_on_the_results": {"notes": ["The isotopes' scattering is by Tamura's formula, with each atom's density of modes from our own sum over 27,777 wavevectors, in place of phono3py's widths.", "The four-phonon rates are our own sum of the golden rule. Beside the quartic constants, their amplitude has the cubic ones in second order, which cancel much of the quartic term where stiff bonds swing.", "Resonances, which the three-phonon rates already count, are subtracted from the four-phonon ones, and a rate that then falls below zero is set to zero.", "In a piezoelectric crystal single modes' lifetimes are sensitive to the dynamical quadrupoles, which are left out. So the listed modes have no lifetimes or shares of the heat, and only the speed is given for the carriers.", "The conductivity would be 12% higher without four-phonon scattering, and unchanged in the relaxation-time approximation.", "Our own correction for the longest sound waves, which phono3py's mesh samples poorly, gives 9% of the conductivity.", "Tunnelling isn't calculated again for the mean values without four-phonon scattering, with one isotope of each element and in grains, but is held at 0.38 W/(m K).", "By the fitted force constants, the lowest optical mode at Γ is 66 cm⁻¹, with 56% of its kinetic energy on O (32% on O1 and 24% on O2), 24% on Ga and 20% on As; and the lowest mode of the waves that double the cell, at q = (1/2, 1/2, 1/2), is 43 cm⁻¹, with 43% of its kinetic energy on O (26% on O2 and 16% on O1), 32% on As and 26% on Ga.", "A separate calculation of its harmonic spectrum, by frozen waves, found no imaginary mode at its own wavevectors.", "The remaining notes are on the crystal's structure and ground state.", "The crystal lies 13 meV per atom above another structure of this formula, a measured one (COD 1518033) in space group P3_121."]}, "run_times": {"this_property": ["Drawing of randomly displaced supercells: 2 s on 4 vCPUs (AMD EPYC).", "r²SCAN single point, 56 runs: from 13 s (48 atoms, 4 k-points) to 27 s (60 atoms, 4 k-points) on 4 vCPUs (AMD EPYC), summing to 17 min.", "r²SCAN single point, 66 runs: from 7 s (48 atoms, 2×2×2 k-mesh) to 22 s (60 atoms, 2×2×2 k-mesh) on 16 vCPUs (AMD EPYC), summing to 12 min.", "r²SCAN DFPT permittivity and Born charges with their ground state (12 atoms, 72 k-points, further k-points of its own for the field's response): 81 s on 4 vCPUs (Intel Xeon).", "phono3py and our own script, phonon Boltzmann transport with three-phonon scattering and randomly sampled four-phonon processes, after a fit of force constants to given forces (12 atoms, 686 three-phonon q-points): 9.7 min on 16 vCPUs (AMD EPYC).", "Together these used 7.0 vCPU-hours."]}}